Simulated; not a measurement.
{"formula": "LaPd2BiAs", "space_group": "P4/nmm", "property": "plasma frequency and Fermi velocity", "method": {"name": "r²SCAN", "program": "The DFT code and BoltzTraP2 26.3.1", "known_error": "In our tests on 28 metals, its plasma frequencies missed the measured ones by 13% in the median and were mostly too high, most of all in the magnets Fe and FeSn, at 1.7 and 2.6 times the measured."}, "notes": ["BoltzTraP2 interpolated the bands from 600 irreducible k-points. The sums over the Fermi surface are at 300 K, without spin–orbit coupling. The plasma frequency is Drude's, unscreened. All electrons are taken to have one mean free path λ, which isn't calculated. Correlations that make electrons heavier are left out."], "values": {"plasma_frequency_eV": 3.75, "rms_fermi_velocity_1e5_m_per_s": 6.35, "resistivity_times_mean_free_path_1e-16_ohm_m2": 22.8, "lowest_plasma_frequency_eV": 2.56, "highest_plasma_frequency_eV": 4.22, "resistivity_times_mean_free_path_along_best_axis_1e-16_ohm_m2": 17.8, "resistivity_times_mean_free_path_along_worst_axis_1e-16_ohm_m2": 53.0}, "structure": {"origin_choice": 2, "cell": {"a": 4.671, "c": 10.221}, "sites": [["La", "2c", 0.25, 0.25, 0.2694], ["Pd", "2a", 0.75, 0.25, 0], ["Pd", "2c", 0.25, 0.25, 0.5952], ["Bi", "2c", 0.25, 0.25, 0.8609], ["As", "2b", 0.75, 0.25, 0.5]], "relaxed_in": "r²SCAN", "starting_structure": "a calculated one from the Open Quantum Materials Database"}, "ground_state": {"method": "r²SCAN", "program": "dft", "energy_above_hull_meV_per_atom": 97, "magnetic_order": "none"}, "notes_on_the_results": {"notes": ["The plasma frequency is 4.22 eV in the ab plane and 2.56 along c, with a root mean square of 3.75. On their own k-mesh, these sums have 0.30 states per eV and atom at the Fermi level.", "The resistivity times λ is 17.8 × 10⁻¹⁶ Ω m² in the ab plane and 53.0 along c, with a harmonic mean of 22.8."]}, "run_times": {"this_property": ["r²SCAN single point with band energies (10 atoms, 196 k-points, bands at 42 k-points): 23 s on 4 vCPUs (Intel Xeon).", "r²SCAN single point with band energies, 6 runs (10 atoms, 196 k-points): from 7 s (bands at 105 k-points) to 30 s (bands at 320 k-points) on 16 vCPUs, summing to 1.8 min.", "BoltzTraP2, band interpolation and Boltzmann transport, 4 runs (10 atoms, 6 bands): from 4 s (105 irreducible k-points) to 9 s (600 irreducible k-points) on 4 vCPUs (Intel Xeon), summing to 23 s.", "Together these used 32 vCPU-minutes."]}}